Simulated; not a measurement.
{"formula": "YCrTeO6", "space_group": "P-31c", "property": "barrier to an ion's migration", "of": {"ion": "Y", "charge": 3, "mechanism": "vacancy", "path": "the easiest"}, "method": {"name": "r²SCAN+U (U = 1 eV on Cr) in a supercell, on paths from nudged elastic bands in the learned potential PET-OMat", "program": "The DFT code, with UPET 0.3.1 and ASE 3.30 for the paths", "known_error": ""}, "notes": ["The barrier is the least energy, above the lowest form of one isolated vacancy, at which the hops that were found join into an endless path. The energy to make the vacancy, its binding to other defects, and zero-point motion are left out.", "The supercell has 72 atoms and repeats every 9.7 Å, with the crystal's lattice held. The vacancy is made by removing Y³⁺, against a uniform background charge, so no polaron goes with it. A real vacancy may take a lower charge than that.", "The potential's own figures come from structures that the learned potential PET-OMat relaxed and DFT didn't. The potential was trained on PBE, and has no notion of charge.", "Within one search, any second potential only recalculates the energies, with no atom moved, and its figures aren't given here.", "Fixed settings of the search for hops, unless a run says otherwise: BFGS relaxes the defect's forms to 0.015 eV/Å or for 150 steps, whichever comes first. Each hop is first relaxed halfway along, in up to 5 of the roomiest ways past the atoms in between. Only hops that may bear on a barrier, and a few more, get a band, by one of those ways. Another way gets one only if its middle lies below that band's top, so a lower way can be missed. A band starts with 5 to 9 images between its ends, and has springs of 1 eV/Å² and the improved tangent. FIRE moves it to 0.3 eV/Å or for 25 steps, and then, with its top image climbing and looser limits for the others, to 0.04 eV/Å or for 80 steps. A band that passes a resting place is split there. A top image that hasn't settled is then moved on its own, by BFGS. A hop is given up if its ends relax to other places, if over 0.12 eV/Å is left on its top image, or if an atom jumps over 2.2 Å between images. In a larger cell BFGS relaxes each form and saddle to 0.01 eV/Å or for 110 steps, with a saddle kept from moving along its unstable mode, or along its band if none is found. It counts as lost there if its fastest atom's distance to one of its 4 nearest neighbours changes by over 0.3 Å. Any band still running 120 minutes into the search is stopped, and so is any relaxation at 180 minutes.", "Fixed settings of the denser bands in PET-OMat: up to 12 hops that still have no saddle, and may decide the easiest path or the barrier that was asked for, get such bands from two starts, and keep the lower. Those have 7 to 35 images between their ends, whatever number the run has set, and springs of 5 eV/Å². FIRE moves them whole for up to 250 steps, and only then do their top images climb, by BFGS. They are given up 220 minutes into the search, and in this potential the search's other two limits on time are 180 minutes longer than usual.", "Fixed settings of DFT's correction of a hop: it takes up to 10 quasi-Newton steps, which start from the potential's force constants and move no atom over 0.2 Å. They end once the next is predicted to change the energy by under 0.02 eV, or 0.06 after the last that is allowed, and that change is added. A saddle whose first forces reach 0.15 eV/Å (rms) is also tested by a step off it, if any step is left.", "The values leave out spin–orbit coupling.", "The remaining notes are on the crystal's structure and ground state.", "In our tests on oxides, the gap in r²SCAN with a U missed measured ones by 0.5 eV on average, and was about as often too wide as too narrow.", "r²SCAN+U can choose the wrong magnetic order, or give one to a crystal that really has none."], "caution": "The crystal's structure or ground state is in some doubt; see the notes after the results.", "structure": {"cell": {"a": 5.121, "c": 9.728}, "sites": [["Y", "2b", 0, 0, 0], ["Cr", "2c", "1/3", "2/3", 0.25], ["Te", "2d", "2/3", "1/3", 0.25], ["O", "12i", 0.009, 0.3655, 0.6403]], "relaxed_in": "r²SCAN+U (U = 1 eV on Cr)", "starting_structure": "a calculated one from the Materials Project"}, "values": {"barrier_eV": 3.65, "path_crosses_the_crystal": "along c", "hops_calculated_in_DFT": [{"between": "two Y sites", "length_Å": 4.86, "direction": "along c", "saddle_above_the_lowest_form_eV": 3.65}, {"between": "two Y sites", "length_Å": 5.12, "direction": "along a", "saddle_above_the_lowest_form_eV": 4.08}], "neighbours_of_the_moving_ion": {"at_the_limiting_saddle": "6 O at 2.20 Å and 3 Cr at 3.01 Å", "nearest_other_atom_there": "Te at 3.07 Å", "nearest_O_there_had_they_not_moved": "2.14 Å", "nearest_O_when_it_is_on_its_lattice_site": "6 at 2.30 Å"}, "by_the_learned_potential_alone": {"barrier_without_size_correction_eV": null, "energies_along_the_limiting_hop_without_size_correction_eV": [0.02, 0.34, 1.35, 1.74, 2.13, 2.42, 2.08, 1.75, 1.28, 0.27, 0.15], "limiting_hop_bows_by_Å": 0.0}}, "ground_state": {"method": "r²SCAN+U", "program": "dft", "energy_above_hull_meV_per_atom": 0, "magnetic_order": "antiferromagnetic"}, "notes_on_the_results": {"notes": ["The barrier isn't corrected for the strain between the defect and its periodic copies, which is often worth 0.1 eV. The potential's correction, from a cell of 216 atoms (14.1 Å), wasn't applied, since the potential misses r²SCAN+U's energy for a form or saddle here by over 0.2 eV. With the larger cell's energies, the potential's own barrier would go from 2.42 to 2.96 eV. No elastic band was run there, and its forms and saddles were only relaxed again, so one of them may have turned into another. By a sum over point charges, the charge's interaction with its copies makes the barrier too high by about 6.1 eV divided by the static permittivity, which wasn't calculated.", "The supercell's net moment is 0.0 μB with the vacancy at rest, and 0.0 at the saddle. Each was started from one pattern of spins, and other states of the spins or orbitals, which weren't searched, could shift the barrier.", "On the potential's vacancy and saddle, r²SCAN+U found forces of 1.21 eV/Å (rms). Relaxing them in r²SCAN+U moved atoms by up to 0.11 Å. That took 2 steps for the vacancy and 2 steps for the saddle.", "Joining hops into one network in all three directions takes 4.08 eV, by a calculation that rests partly on structures which only the potential relaxed.", "The potential's own barrier has no value, since the top of a hop that may decide the barrier changes from 2.42 to 2.96 eV between supercells of 72 and 216 atoms. Taken as they stand, its energies give 2.42 eV in this supercell. PET-OMat learned the oxides and fluorides of Cr with a Hubbard U. PET-OMat takes no spins as input, and learned mostly from parallel ones.", "The search follows a limited number of forms and hops, and can miss a lower path. Of 4 candidate hops, 3 were followed to a saddle, and 1 of those proved to be several hops in a row. The search dropped 1 of the 4 beforehand, for lying over about 5 eV halfway or for sliding to another resting place.", "The remaining notes are on the crystal's structure and ground state.", "Learned potentials relaxed some other structures of this formula and put them higher, and DFT didn't calculate them, so one may still be lower."]}, "run_times": {"this_property": ["The learned potential PET-OMat, relaxations and nudged elastic bands for a vacancy's hops, then single points of the smaller cell in MACE-MPA-0 (71 atoms, at least 3 paths, minima and saddles relaxed again with 215 atoms): 78 min on 16 vCPUs (AMD EPYC).", "The learned potential PET-OMat, finite-difference Hessian to precondition DFT's steps, 3 runs (71 atoms): 45 to 69 s each on 4 vCPUs (AMD EPYC), summing to 3.0 min.", "r²SCAN+U single point, 11 runs (71 atoms, 1 k-point, spin-polarised, charged cell): 37 to 51 s each on 4 vCPUs (AMD EPYC), summing to 7.7 min.", "Together these used 21 vCPU-hours."]}}